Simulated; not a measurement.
{"formula": "Mn2Pd6B", "space_group": "Fm-3m", "property": "orbital make-up of the electronic states", "method": {"name": "r²SCAN, with Löwdin's projections of the states", "program": "our DFT code", "known_error": "In our tests on 61 crystals, our DFT code and VASP agreed within 0.05 eV on a centre and 1 point on a share nine times in ten, but another choice of orbitals often changes a share by 10 to 60% of itself, and typically moves a centre by 0.1 eV, or by 0.3 for an early metal's d and 0.7 for a metal's p."}, "notes": ["Our DFT code projects the states on free atoms' orbitals, made orthogonal by Löwdin's method, and our own script averages over energy, so counts and shares are approximate.", "A shell's centre is the mean energy of the middle 80% of its filled states, over all its element's atoms, and its marks are the means around their 10% and 90% points. Its count includes its share of the bonds, so a formally empty shell has one too.", "Energies are from the Fermi level, and states are counted down to −12 eV, or −17 for B 2p. A shell may have gaps between its marks, so its centre is a mean and needn't be a level. Weight in a distant band can pull a mark far out, and the centre too.", "Densities of states are of both spins, and are converged to about 5%, except beside narrow peaks and in dips. Those at the Fermi level are averaged over about 0.1 eV, so beside a steep edge they take in its tail.", "The remaining notes are on the crystal's structure and ground state.", "r²SCAN can give a metal moments that are too large, or that the real one lacks, and can choose the wrong order."], "caution": "Some of these results are doubtful; see the notes after them.", "structure": {"cell": {"a": 8.015}, "sites": [["Mn", "8c", 0.25, 0.25, 0.25], ["Pd", "24e", 0.2561, 0, 0], ["B", "4a", 0, 0, 0]], "relaxed_in": "r²SCAN", "starting_structure": "a calculated one from the Alexandria database"}, "values": {"filled_shells": {"Mn 3d": {"electrons_per_atom": 5.4, "centre_eV": -3.23, "lower_mark_eV": -4.7, "upper_mark_eV": -1.5}, "Pd 4d": {"electrons_per_atom": 9.3, "centre_eV": -3.09, "lower_mark_eV": -5.2, "upper_mark_eV": -1.2}, "B 2p": {"electrons_per_atom": 2.3, "centre_eV": -5.25, "lower_mark_eV": -6.5, "upper_mark_eV": -1.6}}, "states_at_the_fermi_level_per_eV_per_atom": 0.18, "mean_states_per_eV_per_atom_in_ranges_from_the_fermi_level": {"−1.5 to 0 eV": 0.82, "−0.3 to 0 eV": 0.21, "0 to 0.3 eV": 0.18, "0 to 1.5 eV": 0.28}, "shares_at_the_fermi_level_percent": {"Pd 4d": 34, "Mn 3d": 11, "B 2p": 10, "the rest": 46}, "states_at_the_fermi_level_per_eV_per_atom_of_its_element": {"Mn 3d": 0.089, "Pd 4d": 0.09, "B 2p": 0.16}}, "ground_state": {"method": "r²SCAN", "program": "our DFT code", "energy_above_hull_meV_per_atom": 0, "magnetic_order": "ferromagnetic"}, "notes_on_the_results": {"notes": ["Within 1.5 eV of the Fermi level the density of states, per eV and atom and averaged over about 0.1 eV, is highest (1.57) at −1.40 eV. Within 1.5 eV of the Fermi level it is lowest (0.11) at +0.65 eV.", "The rest of the states lies in shells that aren't named, such as most elements' outer s, or in no orbital, as between the atoms. At the Fermi level it is so large that the named shells are a poor description. Most metals' empty p shells aren't projected on, so their neighbours' counts and shares take in part of that weight."]}, "run_times": {"this_property": ["Our DFT code, r²SCAN single point with density of states (9 atoms, 8×8×8 k-mesh, 14×14×14 k-mesh for the density of states, spin-polarised): 26 s on 16 vCPUs (AMD EPYC)."]}}